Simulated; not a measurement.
{"formula": "La3Y5O12", "space_group": "P1", "property": "band gap under pressure", "method": {"name": "r²SCAN, from cells of slightly less and more volume with the shape and atoms relaxed, at 0 K", "program": "dft", "known_error": "In our tests of r²SCAN on nine mostly stiff crystals without moments, the gap's dE/d ln V was on average 1.0 eV from the measured one and its dE/dP 7 meV per GPa, though a soft crystal's error per GPa can be many times that."}, "notes": ["The remaining notes are on the crystal's structure and ground state.", "The gap in r²SCAN is typically 20 to 30% too narrow, by our tests."], "values": {"gap_slope_with_pressure_meV_per_GPa": 9.4, "gap_slope_with_log_volume_eV": -1.26, "least_direct_gap_slope_with_log_volume_eV": -2.39, "hydrostatic_bulk_modulus_GPa": 134}, "structure": {"cell": {"a": 9.408, "b": 9.441, "c": 9.445, "alpha": 109.57, "beta": 109.27, "gamma": 109.32}, "sites": [["La", "1a", 0, 0, 0], ["La", "1a", 0.0273, 0.7492, 0.2207], ["La", "1a", 0.2251, 0.9698, 0.6977], ["La", "1a", 0.2866, 0.4686, 0.254], ["La", "1a", 0.5058, 0.9419, 0.4379], ["La", "1a", 0.7777, 0.4645, 0.7449], ["Y", "1a", 0.0022, 0.4958, 0.5035], ["Y", "1a", 0.2469, 0.2236, 0.4767], ["Y", "1a", 0.2548, 0.7129, 0.9662], ["Y", "1a", 0.468, 0.6835, 0.724], ["Y", "1a", 0.5, 0.4378, 0.9396], ["Y", "1a", 0.5421, 0.2554, 0.2214], ["Y", "1a", 0.7157, 0.9709, 0.1839], ["Y", "1a", 0.7513, 0.2195, 0.9732], ["Y", "1a", 0.7532, 0.7172, 0.4664], ["Y", "1a", 0.9682, 0.1847, 0.7167], ["O", "1a", 0.0151, 0.2586, 0.9928], ["O", "1a", 0.022, 0.7472, 0.9556], ["O", "1a", 0.0258, 0.4427, 0.7256], ["O", "1a", 0.2104, 0.4478, 0.4688], ["O", "1a", 0.2231, 0.2382, 0.7197], ["O", "1a", 0.2451, 0.6814, 0.1925], ["O", "1a", 0.2619, 0.7468, 0.7418], ["O", "1a", 0.2917, 0.0027, 0.4836], ["O", "1a", 0.2969, 0.2114, 0.246], ["O", "1a", 0.4805, 0.9882, 0.1924], ["O", "1a", 0.4921, 0.1882, 0.9511], ["O", "1a", 0.4953, 0.6878, 0.9842], ["O", "1a", 0.5096, 0.4567, 0.701], ["O", "1a", 0.5253, 0.4937, 0.2019], ["O", "1a", 0.5347, 0.7277, 0.5227], ["O", "1a", 0.7065, 0.9496, 0.9294], ["O", "1a", 0.7193, 0.1854, 0.7108], ["O", "1a", 0.7424, 0.4787, 0.4911], ["O", "1a", 0.7683, 0.9591, 0.4349], ["O", "1a", 0.7707, 0.4805, 0.0073], ["O", "1a", 0.798, 0.2522, 0.2419], ["O", "1a", 0.9768, 0.9456, 0.7268], ["O", "1a", 0.98, 0.9919, 0.2482], ["O", "1a", 0.9807, 0.6994, 0.435]], "relaxed_in": "r²SCAN", "starting_structure": "a guess, made by putting other elements into another crystal's structure, and relaxing or resizing it with learned potentials"}, "ground_state": {"method": "r²SCAN", "program": "dft", "energy_above_hull_meV_per_atom": 26, "band_gap_eV": 3.99, "magnetic_order": "none"}, "notes_on_the_results": {"notes": ["With 2% less and more volume (steps of 0.02 in ln V), and the shape and atoms relaxed, the pressure changes by +2.81 and −2.57 GPa, which is a bulk modulus of 134 GPa. Each 1% of volume changes a by 0.34%, b by 0.33% and c by 0.33%, and the angles too.", "The r²SCAN gap changes by +24 meV when squeezed and by −27 meV when stretched, so dE/d ln V is −1.26 eV and dE/dP is 9.4 meV per GPa.", "The least direct gap changes by +47 meV when squeezed and by −48 meV when stretched, so its dE/d ln V is −2.39 eV and its dE/dP is 17.8 meV per GPa."]}, "run_times": {"this_property": ["r²SCAN relaxation in a fixed cell, 9 runs (40 atoms, 4×4×4 k-mesh): from 69 s (1 step) to 3.2 min (4 steps) on 16 vCPUs (AMD EPYC), summing to 19 min.", "r²SCAN single point with band energies, 3 runs (40 atoms, 3×3×3 k-mesh): from 70 s (bands at 70 k-points) to 91 s (bands at 77 k-points) on 16 vCPUs (AMD EPYC), summing to 3.9 min.", "Together these used 6.2 vCPU-hours."]}}